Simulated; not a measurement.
{"material": "amorphous Nd₂O₃ on GaN", "family": "amorphous insulators on GaN and silicon carbide", "design": {"channel": "GaN", "host": "Nd", "guest": null, "share": 0.5, "nitrogen": 0}, "what": "one periodic stack of partly crystallised Nd₂O₃ and GaN(0001), with two interfaces", "formula": "Ga120Nd40H18N120O69", "method": "Quenched from the melt with the learned potential PET-MAD, and partly relaxed in r²SCAN (our DFT code) with the channel's inner planes held. The barriers use this stack's line-up, HSE06 edges for the channel, and dielectric-dependent PBE0 edges for the vibrating glass. The channel is two mirrored halves, whose backs are capped with hydrogen and face each other across a gap.", "check_against_measurements": {"summary": "Barriers for holes were compared with 18 photoemission values from three groups, mostly of simple oxides on GaN. A change of insulator within one group's values was 0.63 eV off, against 1.03 eV for predicting no change, but among the metal oxides alone it was hardly better than predicting no change. Barriers for electrons failed the same check (1.6 eV off, no better than no change), and oxynitrides, the interface's own dipole and the other properties are unchecked.", "properties": {"barrier for holes": {"bar": "missed, with an error in a change of 0.63 eV, where 0.5 was allowed and predicting no change gives 1.03", "least_change_taken_as_resolved": "0.65 eV"}}, "failed": {"barrier for electrons": "an error in a change of 1.63 eV, against a bar of 0.50 and 1.60 for predicting no change"}}, "known_limit": "Against 12 measured cases on GaN and SiC, ten of this method's conduction edges were within about 0.8 eV, as often high as low. MgO's was about 3 eV too low, and that of an oxide of Al and Ti 1.5 eV too high. So a change in the barrier for electrons between insulators was no better than predicting none. Where our DFT code holds a lanthanide's 4f shell in the core, it uses pslibrary's PAW files with an added f projector. That projector was set by agreement with VASP, so a repeat in VASP isn't wholly independent.", "caveats": ["The learned potential treated Nd as La. DFT has Nd with its 4f shell in the core, so the edges leave out any 4f levels.", "By our own rule, a cell is partly crystallised if its cations' strongest Bragg peak is over half a perfect crystal's. Glassy ones have 0.15 to 0.4 of it, and some lie between.", "The hybrid's gaps of these glasses can miss those of real films by about 2 eV either way. Silica's is 9.9 eV against a measured 8.9 (Afanas'ev and Stesmans, 2000), and MgO's barriers on GaN are 2.3 eV for holes and 0.1 for electrons, against a measured 1.2 and 2.8 (Supardan and colleagues, 2019)."], "quench_ps": 13.8, "partly_crystallised": true, "strongest_bragg_peak_of_the_cations": 0.557, "barriers_ev": {"electrons": 1.665, "holes": 0.134}, "r2scan_gap_at_one_k_point_ev": 1.815, "largest_force_left_ev_angstrom": 0.11, "structure_from_learned_potential": {"lattice_angstrom": [[9.567, 5.524, 0.0], [-9.567, 5.524, 0.0], [0.0, 0.0, 49.726]], "sites_fractional": [["Ga", 0.0079, 0.4922, 0.5632], ["Ga", 0.1636, 0.829, 0.5634], ["Ga", 0.0007, 0.9996, 0.5661], ["Ga", 0.1648, 0.3331, 0.5559], ["Ga", 0.3309, 0.6666, 0.556], ["Ga", 0.3359, 0.1684, 0.5655], ["Ga", 0.5034, 0.5039, 0.5644], ["Ga", 0.6683, 0.8321, 0.5668], ["Ga", 0.4951, 0.9955, 0.5657], ["Ga", 0.6732, 0.3327, 0.566], ["Ga", 0.8365, 0.6646, 0.5667], ["Ga", 0.8363, 0.1613, 0.5634], ["N", 0.1652, 0.6652, 0.5491], ["N", 0.3315, 0.9997, 0.5519], ["N", 0.169, 0.1668, 0.5517], ["N", 0.334, 0.4999, 0.5502], ["N", 0.5015, 0.832, 0.5518], ["N", 0.5043, 0.335, 0.5526], ["N", 0.6706, 0.6674, 0.5522], ["N", 0.8328, 0.994, 0.5515], ["N", 0.6658, 0.1617, 0.5526], ["N", 0.8401, 0.4988, 0.5527], ["N", 0.9991, 0.8331, 0.5519], ["N", 0.9967, 0.3258, 0.5483], ["Ga", 0.1645, 0.6668, 0.5103], ["Ga", 0.3334, 1.0, 0.5124], ["Ga", 0.1666, 0.1635, 0.5114], ["Ga", 0.3353, 0.5, 0.5099], ["Ga", 0.5035, 0.8363, 0.5115], ["Ga", 0.501, 0.3332, 0.5127], ["Ga", 0.6685, 0.6678, 0.5128], ["Ga", 0.8335, 0.9988, 0.5124], ["Ga", 0.6665, 0.1665, 0.5127], ["Ga", 0.8334, 0.5002, 0.5128], ["Ga", 0.9988, 0.8329, 0.5126], ["Ga", 0.9975, 0.3324, 0.5099], ["N", 0.0, 0.5, 0.4991], ["N", 0.1667, 0.8333, 0.4991], ["N", 0.0, 0.0, 0.4991], ["N", 0.1667, 0.3333, 0.4991], ["N", 0.3333, 0.6667, 0.4991], ["N", 0.3333, 0.1667, 0.4991], ["N", 0.5, 0.5, 0.4991], ["N", 0.6667, 0.8333, 0.4991], ["N", 0.5, 0.0, 0.4991], ["N", 0.6667, 0.3333, 0.4991], ["N", 0.8333, 0.6667, 0.4991], ["N", 0.8333, 0.1667, 0.4991], ["Ga", 0.0, 0.5, 0.4598], ["Ga", 0.1667, 0.8333, 0.4598], ["Ga", 0.0, 0.0, 0.4598], ["Ga", 0.1667, 0.3333, 0.4598], ["Ga", 0.3333, 0.6667, 0.4598], ["Ga", 0.3333, 0.1667, 0.4598], ["Ga", 0.5, 0.5, 0.4598], ["Ga", 0.6667, 0.8333, 0.4598], ["Ga", 0.5, 0.0, 0.4598], ["Ga", 0.6667, 0.3333, 0.4598], ["Ga", 0.8333, 0.6667, 0.4598], ["Ga", 0.8333, 0.1667, 0.4598], ["N", 0.1667, 0.6667, 0.4469], ["N", 0.3333, 1.0, 0.4469], ["N", 0.1667, 0.1667, 0.4469], ["N", 0.3333, 0.5, 0.4469], ["N", 0.5, 0.8333, 0.4469], ["N", 0.5, 0.3333, 0.4469], ["N", 0.6667, 0.6667, 0.4469], ["N", 0.8333, 1.0, 0.4469], ["N", 0.6667, 0.1667, 0.4469], ["N", 0.8333, 0.5, 0.4469], ["N", 0.0, 0.8333, 0.4469], ["N", 1.0, 0.3333, 0.4469], ["Ga", 0.1667, 0.6667, 0.4076], ["Ga", 0.3333, 1.0, 0.4076], ["Ga", 0.1667, 0.1667, 0.4076], ["Ga", 0.3333, 0.5, 0.4076], ["Ga", 0.5, 0.8333, 0.4076], ["Ga", 0.5, 0.3333, 0.4076], ["Ga", 0.6667, 0.6667, 0.4076], ["Ga", 0.8333, 1.0, 0.4076], ["Ga", 0.6667, 0.1667, 0.4076], ["Ga", 0.8333, 0.5, 0.4076], ["Ga", 0.0, 0.8333, 0.4076], ["Ga", 1.0, 0.3333, 0.4076], ["N", 0.0, 0.5, 0.3947], ["N", 0.1667, 0.8333, 0.3947], ["N", 0.0, 0.0, 0.3947], ["N", 0.1667, 0.3333, 0.3947], ["N", 0.3333, 0.6667, 0.3947], ["N", 0.3333, 0.1667, 0.3947], ["N", 0.5, 0.5, 0.3947], ["N", 0.6667, 0.8333, 0.3947], ["N", 0.5, 0.0, 0.3947], ["N", 0.6667, 0.3333, 0.3947], ["N", 0.8333, 0.6667, 0.3947], ["N", 0.8333, 0.1667, 0.3947], ["Ga", 0.0, 0.5, 0.3553], ["Ga", 0.1667, 0.8333, 0.3553], ["Ga", 0.0, 0.0, 0.3553], ["Ga", 0.1667, 0.3333, 0.3553], ["Ga", 0.3333, 0.6667, 0.3553], ["Ga", 0.3333, 0.1667, 0.3553], ["Ga", 0.5, 0.5, 0.3553], ["Ga", 0.6667, 0.8333, 0.3553], ["Ga", 0.5, 0.0, 0.3553], ["Ga", 0.6667, 0.3333, 0.3553], ["Ga", 0.8333, 0.6667, 0.3553], ["Ga", 0.8333, 0.1667, 0.3553], ["N", 0.1667, 0.6667, 0.3425], ["N", 0.3333, 1.0, 0.3425], ["N", 0.1667, 0.1667, 0.3425], ["N", 0.3333, 0.5, 0.3425], ["N", 0.5, 0.8333, 0.3425], ["N", 0.5, 0.3333, 0.3425], ["N", 0.6667, 0.6667, 0.3425], ["N", 0.8333, 1.0, 0.3425], ["N", 0.6667, 0.1667, 0.3425], ["N", 0.8333, 0.5, 0.3425], ["N", 0.0, 0.8333, 0.3425], ["N", 1.0, 0.3333, 0.3425], ["H", 0.3333, 1.0, 0.3219], ["H", 0.1667, 0.1667, 0.3219], ["H", 0.3333, 0.5, 0.3219], ["H", 0.5, 0.8333, 0.3219], ["H", 0.6667, 0.6667, 0.3219], ["H", 0.6667, 0.1667, 0.3219], ["H", 0.8333, 0.5, 0.3219], ["H", 0.0, 0.8333, 0.3219], ["H", 1.0, 0.3333, 0.3219], ["Ga", 0.9954, 0.4985, 0.999], ["Ga", 0.1696, 0.8274, 0.9981], ["Ga", 0.0028, 0.003, 0.9982], ["Ga", 0.1689, 0.3322, 0.0072], ["Ga", 0.3367, 0.6654, 0.9974], ["Ga", 0.3376, 0.1679, 0.9992], ["Ga", 0.5012, 0.4941, 0.9994], ["Ga", 0.6696, 0.8436, 0.0002], ["Ga", 0.4991, 0.9961, 0.009], ["Ga", 0.6629, 0.323, 0.9998], ["Ga", 0.8288, 0.6654, 0.9978], ["Ga", 0.8335, 0.1626, 0.0084], ["N", 0.1673, 0.6602, 0.0121], ["N", 0.3322, 0.9979, 0.0131], ["N", 0.1694, 0.1653, 0.0131], ["N", 0.3354, 0.4995, 0.0128], ["N", 0.4974, 0.8286, 0.0141], ["N", 0.5022, 0.3302, 0.0136], ["N", 0.6642, 0.6703, 0.0118], ["N", 0.8392, 0.9998, 0.0147], ["N", 0.6678, 0.1618, 0.0157], ["N", 0.8282, 0.4967, 0.0121], ["N", 0.0018, 0.8331, 0.0108], ["N", 0.0002, 0.3324, 0.0132], ["Ga", 0.1674, 0.6664, 0.0514], ["Ga", 0.3303, 0.9994, 0.053], ["Ga", 0.1668, 0.1642, 0.0529], ["Ga", 0.3362, 0.5025, 0.0527], ["Ga", 0.4995, 0.8301, 0.0534], ["Ga", 0.5003, 0.3332, 0.0523], ["Ga", 0.667, 0.6667, 0.0515], ["Ga", 0.8342, 0.9974, 0.0537], ["Ga", 0.6666, 0.1682, 0.055], ["Ga", 0.8325, 0.5005, 0.0516], ["Ga", 0.9999, 0.8324, 0.0509], ["Ga", 0.0009, 0.3358, 0.054], ["N", 0.0, 0.5, 0.0651], ["N", 0.1667, 0.8333, 0.0651], ["N", 0.0, 0.0, 0.0651], ["N", 0.1667, 0.3333, 0.0651], ["N", 0.3333, 0.6667, 0.0651], ["N", 0.3333, 0.1667, 0.0651], ["N", 0.5, 0.5, 0.0651], ["N", 0.6667, 0.8333, 0.0651], ["N", 0.5, 0.0, 0.0651], ["N", 0.6667, 0.3333, 0.0651], ["N", 0.8333, 0.6667, 0.0651], ["N", 0.8333, 0.1667, 0.0651], ["Ga", 0.0, 0.5, 0.1045], ["Ga", 0.1667, 0.8333, 0.1045], ["Ga", 0.0, 0.0, 0.1045], ["Ga", 0.1667, 0.3333, 0.1045], ["Ga", 0.3333, 0.6667, 0.1045], ["Ga", 0.3333, 0.1667, 0.1045], ["Ga", 0.5, 0.5, 0.1045], ["Ga", 0.6667, 0.8333, 0.1045], ["Ga", 0.5, 0.0, 0.1045], ["Ga", 0.6667, 0.3333, 0.1045], ["Ga", 0.8333, 0.6667, 0.1045], ["Ga", 0.8333, 0.1667, 0.1045], ["N", 0.1667, 0.6667, 0.1173], ["N", 0.3333, 1.0, 0.1173], ["N", 0.1667, 0.1667, 0.1173], ["N", 0.3333, 0.5, 0.1173], ["N", 0.5, 0.8333, 0.1173], ["N", 0.5, 0.3333, 0.1173], ["N", 0.6667, 0.6667, 0.1173], ["N", 0.8333, 1.0, 0.1173], ["N", 0.6667, 0.1667, 0.1173], ["N", 0.8333, 0.5, 0.1173], ["N", 0.0, 0.8333, 0.1173], ["N", 1.0, 0.3333, 0.1173], ["Ga", 0.1667, 0.6667, 0.1567], ["Ga", 0.3333, 1.0, 0.1567], ["Ga", 0.1667, 0.1667, 0.1567], ["Ga", 0.3333, 0.5, 0.1567], ["Ga", 0.5, 0.8333, 0.1567], ["Ga", 0.5, 0.3333, 0.1567], ["Ga", 0.6667, 0.6667, 0.1567], ["Ga", 0.8333, 1.0, 0.1567], ["Ga", 0.6667, 0.1667, 0.1567], ["Ga", 0.8333, 0.5, 0.1567], ["Ga", 0.0, 0.8333, 0.1567], ["Ga", 1.0, 0.3333, 0.1567], ["N", 0.0, 0.5, 0.1696], ["N", 0.1667, 0.8333, 0.1696], ["N", 0.0, 0.0, 0.1696], ["N", 0.1667, 0.3333, 0.1696], ["N", 0.3333, 0.6667, 0.1696], ["N", 0.3333, 0.1667, 0.1696], ["N", 0.5, 0.5, 0.1696], ["N", 0.6667, 0.8333, 0.1696], ["N", 0.5, 0.0, 0.1696], ["N", 0.6667, 0.3333, 0.1696], ["N", 0.8333, 0.6667, 0.1696], ["N", 0.8333, 0.1667, 0.1696], ["Ga", 0.0, 0.5, 0.2089], ["Ga", 0.1667, 0.8333, 0.2089], ["Ga", 0.0, 0.0, 0.2089], ["Ga", 0.1667, 0.3333, 0.2089], ["Ga", 0.3333, 0.6667, 0.2089], ["Ga", 0.3333, 0.1667, 0.2089], ["Ga", 0.5, 0.5, 0.2089], ["Ga", 0.6667, 0.8333, 0.2089], ["Ga", 0.5, 0.0, 0.2089], ["Ga", 0.6667, 0.3333, 0.2089], ["Ga", 0.8333, 0.6667, 0.2089], ["Ga", 0.8333, 0.1667, 0.2089], ["N", 0.1667, 0.6667, 0.2218], ["N", 0.3333, 1.0, 0.2218], ["N", 0.1667, 0.1667, 0.2218], ["N", 0.3333, 0.5, 0.2218], ["N", 0.5, 0.8333, 0.2218], ["N", 0.5, 0.3333, 0.2218], ["N", 0.6667, 0.6667, 0.2218], ["N", 0.8333, 1.0, 0.2218], ["N", 0.6667, 0.1667, 0.2218], ["N", 0.8333, 0.5, 0.2218], ["N", 0.0, 0.8333, 0.2218], ["N", 1.0, 0.3333, 0.2218], ["H", 0.3333, 1.0, 0.2423], ["H", 0.1667, 0.1667, 0.2423], ["H", 0.3333, 0.5, 0.2423], ["H", 0.5, 0.8333, 0.2423], ["H", 0.6667, 0.6667, 0.2423], ["H", 0.6667, 0.1667, 0.2423], ["H", 0.8333, 0.5, 0.2423], ["H", 0.0, 0.8333, 0.2423], ["H", 1.0, 0.3333, 0.2423], ["Nd", 0.5054, 0.3594, 0.6266], ["O", 0.7196, 0.6952, 0.7925], ["O", 0.509, 0.5308, 0.9066], ["O", 0.7223, 0.4492, 0.8599], ["O", 0.8158, 0.8624, 0.9178], ["O", 0.811, 0.6642, 0.961], ["O", 0.6722, 0.6672, 0.732], ["Nd", 0.8996, 0.1547, 0.6959], ["Nd", 0.0609, 0.2355, 0.6278], ["Nd", 0.4534, 0.0288, 0.8163], ["Nd", 0.1759, 0.5526, 0.8187], ["O", 0.9858, 0.6479, 0.9173], ["Nd", 0.8402, 0.839, 0.629], ["O", 0.5659, 0.2523, 0.9122], ["O", 0.8928, 0.948, 0.7123], ["O", 0.3654, 0.6651, 0.9614], ["O", 0.6805, 0.329, 0.6032], ["Nd", 0.6028, 0.6898, 0.9412], ["O", 0.6551, 0.0164, 0.7138], ["Nd", 0.1488, 0.4304, 0.7474], ["Nd", 0.2721, 0.2769, 0.8037], ["O", 0.2646, 0.9031, 0.7111], ["O", 0.3299, 0.4067, 0.649], ["O", 0.1302, 0.2812, 0.7091], ["Nd", 0.2341, 0.6983, 0.6862], ["O", 0.0028, 0.6305, 0.8236], ["O", 0.6503, 0.2542, 0.9659], ["Nd", 0.5086, 0.4706, 0.8619], ["O", 0.3352, 0.1741, 0.6028], ["O", 0.2474, 0.0116, 0.9159], ["O", 0.8805, 0.3659, 0.9037], ["O", 0.4357, 0.021, 0.8645], ["O", 0.8451, 0.6632, 0.604], ["O", 0.2911, 0.2704, 0.8809], ["O", 0.4781, 0.5157, 0.6003], ["O", 0.244, 0.0454, 0.8213], ["O", 0.2276, 0.6247, 0.7761], ["Nd", 0.8268, 0.9013, 0.8709], ["Nd", 0.6964, 0.1973, 0.8791], ["Nd", 0.2934, 0.9733, 0.6273], ["O", 0.083, 0.322, 0.7927], ["O", 0.6117, 0.9995, 0.9091], ["Nd", 0.0953, 0.9675, 0.6898], ["O", 0.3642, 0.6007, 0.7072], ["Nd", 0.0148, 0.845, 0.815], ["O", 0.627, 0.7052, 0.6578], ["O", 0.8928, 0.2957, 0.7346], ["O", 0.0094, 0.8397, 0.8656], ["O", 0.6865, 0.2042, 0.8039], ["Nd", 0.8734, 0.1622, 0.8156], ["Nd", 0.5778, 0.4982, 0.7649], ["O", 0.0129, 0.0179, 0.6027], ["Nd", 0.4536, 0.0608, 0.9385], ["Nd", 0.4394, 0.6647, 0.6303], ["O", 0.3067, 0.1536, 0.6832], ["Nd", 0.2405, 0.044, 0.8719], ["O", 0.0909, 0.8069, 0.6577], ["O", 0.6106, 0.2712, 0.7222], ["O", 0.3409, 0.1598, 0.9634], ["O", 0.4973, 0.4757, 0.9632], ["Nd", 0.8447, 0.0718, 0.9339], ["O", 0.2121, 0.615, 0.6441], ["O", 0.0731, 0.4777, 0.5964], ["Nd", 0.1138, 0.3472, 0.8795], ["O", 0.3911, 0.7885, 0.8275], ["Nd", 0.1609, 0.5851, 0.9346], ["O", 0.9741, 0.466, 0.9632], ["Nd", 0.4515, 0.8186, 0.8728], ["O", 0.7758, 0.4656, 0.7664], ["O", 0.9526, 0.3608, 0.8448], ["O", 0.3369, 0.3838, 0.7621], ["Nd", 0.6138, 0.8087, 0.8123], ["O", 0.9003, 0.9664, 0.8249], ["Nd", 0.2156, 0.8065, 0.7542], ["O", 0.9848, 0.0515, 0.6582], ["O", 0.6588, 0.8337, 0.6038], ["O", 0.0798, 0.5969, 0.7252], ["O", 0.5169, 0.1672, 0.6489], ["O", 0.6791, 0.9073, 0.9658], ["Nd", 0.5965, 0.7857, 0.6988], ["O", 0.5966, 0.7175, 0.8563], ["Nd", 0.3445, 0.3147, 0.9292], ["Nd", 0.765, 0.4367, 0.8135], ["O", 0.7408, 0.9852, 0.7787], ["O", 0.6728, 0.9992, 0.8452], ["O", 0.5174, 0.3794, 0.8107], ["O", 0.9249, 0.123, 0.8883], ["O", 0.8717, 0.1747, 0.5995], ["Nd", 0.3433, 0.3783, 0.6931], ["O", 0.1573, 0.7953, 0.5995], ["O", 0.2949, 0.4386, 0.8369], ["O", 0.2044, 0.614, 0.8827], ["O", 0.1676, 0.3732, 0.9248], ["O", 0.8927, 0.2578, 0.6549], ["Nd", 0.9694, 0.5853, 0.8731], ["O", 0.4766, 0.9773, 0.6025], ["O", 0.9986, 0.0339, 0.9624], ["O", 0.1897, 0.8195, 0.962], ["Nd", 0.6865, 0.1406, 0.6255], ["Nd", 0.7737, 0.4399, 0.936], ["Nd", 0.6627, 0.1276, 0.7545], ["O", 0.0451, 0.8616, 0.7678], ["Nd", 0.012, 0.5961, 0.6246], ["O", 0.4578, 0.8611, 0.67], ["Nd", 0.4798, 0.0813, 0.6929], ["Nd", 0.8378, 0.4648, 0.7242], ["O", 0.434, 0.9799, 0.7711], ["Nd", 0.0272, 0.8556, 0.9368], ["Nd", 0.8443, 0.8665, 0.755]]}, "structure_after_r2scan": {"lattice_angstrom": [[9.567, 5.524, 0.0], [-9.567, 5.524, 0.0], [0.0, 0.0, 49.726]], "sites_fractional": [["Ga", 0.0045, 0.4923, 0.565], ["Ga", 0.1655, 0.8344, 0.5636], ["Ga", 0.9989, 0.0034, 0.5665], ["Ga", 0.1657, 0.3332, 0.5568], ["Ga", 0.3298, 0.668, 0.5571], ["Ga", 0.3333, 0.1636, 0.5663], ["Ga", 0.502, 0.504, 0.5652], ["Ga", 0.6663, 0.8309, 0.5669], ["Ga", 0.5001, 0.0003, 0.5663], ["Ga", 0.6684, 0.3366, 0.5667], ["Ga", 0.8376, 0.6688, 0.5673], ["Ga", 0.8328, 0.1624, 0.5645], ["N", 0.1629, 0.6651, 0.55], ["N", 0.335, 0.0002, 0.5516], ["N", 0.1689, 0.1669, 0.5516], ["N", 0.3334, 0.5016, 0.5502], ["N", 0.5006, 0.8334, 0.5519], ["N", 0.4993, 0.3342, 0.5527], ["N", 0.6699, 0.6665, 0.5523], ["N", 0.83, 0.9958, 0.5516], ["N", 0.6665, 0.1678, 0.5525], ["N", 0.8385, 0.5011, 0.5531], ["N", 0.9998, 0.8374, 0.552], ["N", 0.9973, 0.3276, 0.5494], ["Ga", 0.1641, 0.6666, 0.5111], ["Ga", 0.3342, 0.0003, 0.5127], ["Ga", 0.1668, 0.1637, 0.5119], ["Ga", 0.3353, 0.5004, 0.5104], ["Ga", 0.5032, 0.8364, 0.512], ["Ga", 0.5002, 0.333, 0.5132], ["Ga", 0.6684, 0.6674, 0.5131], ["Ga", 0.833, 0.9992, 0.5128], ["Ga", 0.6665, 0.1674, 0.5131], ["Ga", 0.8333, 0.5005, 0.5134], ["Ga", 0.9988, 0.8335, 0.513], ["Ga", 0.9974, 0.3325, 0.5108], ["N", 0.0, 0.5, 0.4991], ["N", 0.1667, 0.8333, 0.4991], ["N", 0.0, 0.0, 0.4991], ["N", 0.1667, 0.3333, 0.4991], ["N", 0.3333, 0.6667, 0.4991], ["N", 0.3333, 0.1667, 0.4991], ["N", 0.5, 0.5, 0.4991], ["N", 0.6667, 0.8333, 0.4991], ["N", 0.5, 0.0, 0.4991], ["N", 0.6667, 0.3333, 0.4991], ["N", 0.8333, 0.6667, 0.4991], ["N", 0.8333, 0.1667, 0.4991], ["Ga", 0.0, 0.5, 0.4598], ["Ga", 0.1667, 0.8333, 0.4598], ["Ga", 0.0, 0.0, 0.4598], ["Ga", 0.1667, 0.3333, 0.4598], ["Ga", 0.3333, 0.6667, 0.4598], ["Ga", 0.3333, 0.1667, 0.4598], ["Ga", 0.5, 0.5, 0.4598], ["Ga", 0.6667, 0.8333, 0.4598], ["Ga", 0.5, 0.0, 0.4598], ["Ga", 0.6667, 0.3333, 0.4598], ["Ga", 0.8333, 0.6667, 0.4598], ["Ga", 0.8333, 0.1667, 0.4598], ["N", 0.1667, 0.6667, 0.4469], ["N", 0.3333, 1.0, 0.4469], ["N", 0.1667, 0.1667, 0.4469], ["N", 0.3333, 0.5, 0.4469], ["N", 0.5, 0.8333, 0.4469], ["N", 0.5, 0.3333, 0.4469], ["N", 0.6667, 0.6667, 0.4469], ["N", 0.8333, 1.0, 0.4469], ["N", 0.6667, 0.1667, 0.4469], ["N", 0.8333, 0.5, 0.4469], ["N", 0.0, 0.8333, 0.4469], ["N", 1.0, 0.3333, 0.4469], ["Ga", 0.1667, 0.6667, 0.4076], ["Ga", 0.3333, 1.0, 0.4076], ["Ga", 0.1667, 0.1667, 0.4076], ["Ga", 0.3333, 0.5, 0.4076], ["Ga", 0.5, 0.8333, 0.4076], ["Ga", 0.5, 0.3333, 0.4076], ["Ga", 0.6667, 0.6667, 0.4076], ["Ga", 0.8333, 1.0, 0.4076], ["Ga", 0.6667, 0.1667, 0.4076], ["Ga", 0.8333, 0.5, 0.4076], ["Ga", 0.0, 0.8333, 0.4076], ["Ga", 1.0, 0.3333, 0.4076], ["N", 0.0, 0.5, 0.3947], ["N", 0.1667, 0.8333, 0.3947], ["N", 0.0, 0.0, 0.3947], ["N", 0.1667, 0.3333, 0.3947], ["N", 0.3333, 0.6667, 0.3947], ["N", 0.3333, 0.1667, 0.3947], ["N", 0.5, 0.5, 0.3947], ["N", 0.6667, 0.8333, 0.3947], ["N", 0.5, 0.0, 0.3947], ["N", 0.6667, 0.3333, 0.3947], ["N", 0.8333, 0.6667, 0.3947], ["N", 0.8333, 0.1667, 0.3947], ["Ga", 0.0, 0.5, 0.3553], ["Ga", 0.1667, 0.8333, 0.3553], ["Ga", 0.0, 0.0, 0.3553], ["Ga", 0.1667, 0.3333, 0.3553], ["Ga", 0.3333, 0.6667, 0.3553], ["Ga", 0.3333, 0.1667, 0.3553], ["Ga", 0.5, 0.5, 0.3553], ["Ga", 0.6667, 0.8333, 0.3553], ["Ga", 0.5, 0.0, 0.3553], ["Ga", 0.6667, 0.3333, 0.3553], ["Ga", 0.8333, 0.6667, 0.3553], ["Ga", 0.8333, 0.1667, 0.3553], ["N", 0.1667, 0.6667, 0.3425], ["N", 0.3333, 1.0, 0.3425], ["N", 0.1667, 0.1667, 0.3425], ["N", 0.3333, 0.5, 0.3425], ["N", 0.5, 0.8333, 0.3425], ["N", 0.5, 0.3333, 0.3425], ["N", 0.6667, 0.6667, 0.3425], ["N", 0.8333, 1.0, 0.3425], ["N", 0.6667, 0.1667, 0.3425], ["N", 0.8333, 0.5, 0.3425], ["N", 0.0, 0.8333, 0.3425], ["N", 1.0, 0.3333, 0.3425], ["H", 0.3333, 1.0, 0.3219], ["H", 0.1667, 0.1667, 0.3219], ["H", 0.3333, 0.5, 0.3219], ["H", 0.5, 0.8333, 0.3219], ["H", 0.6667, 0.6667, 0.3219], ["H", 0.6667, 0.1667, 0.3219], ["H", 0.8333, 0.5, 0.3219], ["H", 0.0, 0.8333, 0.3219], ["H", 1.0, 0.3333, 0.3219], ["Ga", 0.9955, 0.5026, 0.9979], ["Ga", 0.1673, 0.8304, 0.9968], ["Ga", 0.0015, 0.0056, 0.9975], ["Ga", 0.1682, 0.334, 0.0058], ["Ga", 0.335, 0.6681, 0.9962], ["Ga", 0.3381, 0.1728, 0.9977], ["Ga", 0.5011, 0.498, 0.9987], ["Ga", 0.6689, 0.8463, 0.9997], ["Ga", 0.4992, 0.9981, 0.0068], ["Ga", 0.6634, 0.3272, 0.9986], ["Ga", 0.8287, 0.6698, 0.9967], ["Ga", 0.832, 0.1642, 0.0068], ["N", 0.1667, 0.6641, 0.0116], ["N", 0.3326, 0.0013, 0.0121], ["N", 0.169, 0.1674, 0.0128], ["N", 0.3343, 0.5019, 0.0124], ["N", 0.4965, 0.8308, 0.0137], ["N", 0.503, 0.3343, 0.0131], ["N", 0.6646, 0.6734, 0.0117], ["N", 0.8383, 0.0024, 0.0145], ["N", 0.6669, 0.1648, 0.015], ["N", 0.8285, 0.5006, 0.0115], ["N", 0.0007, 0.836, 0.0106], ["N", 0.9993, 0.3349, 0.0125], ["Ga", 0.1673, 0.6669, 0.0508], ["Ga", 0.3305, 0.9998, 0.052], ["Ga", 0.1668, 0.1647, 0.0522], ["Ga", 0.336, 0.5027, 0.052], ["Ga", 0.4992, 0.8307, 0.0527], ["Ga", 0.5004, 0.3337, 0.0517], ["Ga", 0.6671, 0.6672, 0.051], ["Ga", 0.8342, 0.9981, 0.0532], ["Ga", 0.6663, 0.168, 0.0541], ["Ga", 0.8324, 0.501, 0.0509], ["Ga", 0.9996, 0.8328, 0.0504], ["Ga", 0.0006, 0.3358, 0.0532], ["N", 0.0, 0.5, 0.0651], ["N", 0.1667, 0.8333, 0.0651], ["N", 0.0, 0.0, 0.0651], ["N", 0.1667, 0.3333, 0.0651], ["N", 0.3333, 0.6667, 0.0651], ["N", 0.3333, 0.1667, 0.0651], ["N", 0.5, 0.5, 0.0651], ["N", 0.6667, 0.8333, 0.0651], ["N", 0.5, 0.0, 0.0651], ["N", 0.6667, 0.3333, 0.0651], ["N", 0.8333, 0.6667, 0.0651], ["N", 0.8333, 0.1667, 0.0651], ["Ga", 0.0, 0.5, 0.1045], ["Ga", 0.1667, 0.8333, 0.1045], ["Ga", 0.0, 0.0, 0.1045], ["Ga", 0.1667, 0.3333, 0.1045], ["Ga", 0.3333, 0.6667, 0.1045], ["Ga", 0.3333, 0.1667, 0.1045], ["Ga", 0.5, 0.5, 0.1045], ["Ga", 0.6667, 0.8333, 0.1045], ["Ga", 0.5, 0.0, 0.1045], ["Ga", 0.6667, 0.3333, 0.1045], ["Ga", 0.8333, 0.6667, 0.1045], ["Ga", 0.8333, 0.1667, 0.1045], ["N", 0.1667, 0.6667, 0.1173], ["N", 0.3333, 1.0, 0.1173], ["N", 0.1667, 0.1667, 0.1173], ["N", 0.3333, 0.5, 0.1173], ["N", 0.5, 0.8333, 0.1173], ["N", 0.5, 0.3333, 0.1173], ["N", 0.6667, 0.6667, 0.1173], ["N", 0.8333, 1.0, 0.1173], ["N", 0.6667, 0.1667, 0.1173], ["N", 0.8333, 0.5, 0.1173], ["N", 0.0, 0.8333, 0.1173], ["N", 1.0, 0.3333, 0.1173], ["Ga", 0.1667, 0.6667, 0.1567], ["Ga", 0.3333, 1.0, 0.1567], ["Ga", 0.1667, 0.1667, 0.1567], ["Ga", 0.3333, 0.5, 0.1567], ["Ga", 0.5, 0.8333, 0.1567], ["Ga", 0.5, 0.3333, 0.1567], ["Ga", 0.6667, 0.6667, 0.1567], ["Ga", 0.8333, 1.0, 0.1567], ["Ga", 0.6667, 0.1667, 0.1567], ["Ga", 0.8333, 0.5, 0.1567], ["Ga", 0.0, 0.8333, 0.1567], ["Ga", 1.0, 0.3333, 0.1567], ["N", 0.0, 0.5, 0.1696], ["N", 0.1667, 0.8333, 0.1696], ["N", 0.0, 0.0, 0.1696], ["N", 0.1667, 0.3333, 0.1696], ["N", 0.3333, 0.6667, 0.1696], ["N", 0.3333, 0.1667, 0.1696], ["N", 0.5, 0.5, 0.1696], ["N", 0.6667, 0.8333, 0.1696], ["N", 0.5, 0.0, 0.1696], ["N", 0.6667, 0.3333, 0.1696], ["N", 0.8333, 0.6667, 0.1696], ["N", 0.8333, 0.1667, 0.1696], ["Ga", 0.0, 0.5, 0.2089], ["Ga", 0.1667, 0.8333, 0.2089], ["Ga", 0.0, 0.0, 0.2089], ["Ga", 0.1667, 0.3333, 0.2089], ["Ga", 0.3333, 0.6667, 0.2089], ["Ga", 0.3333, 0.1667, 0.2089], ["Ga", 0.5, 0.5, 0.2089], ["Ga", 0.6667, 0.8333, 0.2089], ["Ga", 0.5, 0.0, 0.2089], ["Ga", 0.6667, 0.3333, 0.2089], ["Ga", 0.8333, 0.6667, 0.2089], ["Ga", 0.8333, 0.1667, 0.2089], ["N", 0.1667, 0.6667, 0.2218], ["N", 0.3333, 1.0, 0.2218], ["N", 0.1667, 0.1667, 0.2218], ["N", 0.3333, 0.5, 0.2218], ["N", 0.5, 0.8333, 0.2218], ["N", 0.5, 0.3333, 0.2218], ["N", 0.6667, 0.6667, 0.2218], ["N", 0.8333, 1.0, 0.2218], ["N", 0.6667, 0.1667, 0.2218], ["N", 0.8333, 0.5, 0.2218], ["N", 0.0, 0.8333, 0.2218], ["N", 1.0, 0.3333, 0.2218], ["H", 0.3333, 1.0, 0.2423], ["H", 0.1667, 0.1667, 0.2423], ["H", 0.3333, 0.5, 0.2423], ["H", 0.5, 0.8333, 0.2423], ["H", 0.6667, 0.6667, 0.2423], ["H", 0.6667, 0.1667, 0.2423], ["H", 0.8333, 0.5, 0.2423], ["H", 0.0, 0.8333, 0.2423], ["H", 1.0, 0.3333, 0.2423], ["Nd", 0.4601, 0.3328, 0.6275], ["O", 0.6936, 0.7178, 0.7909], ["O", 0.5129, 0.5499, 0.9068], ["O", 0.7258, 0.4964, 0.8592], ["O", 0.8169, 0.8762, 0.9164], ["O", 0.809, 0.673, 0.96], ["O", 0.6671, 0.697, 0.7322], ["Nd", 0.896, 0.1707, 0.6983], ["Nd", 0.0389, 0.2378, 0.629], ["Nd", 0.4536, 0.0547, 0.8161], ["Nd", 0.1725, 0.5767, 0.8191], ["O", 0.9839, 0.6672, 0.9163], ["Nd", 0.8395, 0.8527, 0.6291], ["O", 0.5806, 0.2824, 0.9104], ["O", 0.9051, 0.9766, 0.7145], ["O", 0.3581, 0.6735, 0.9602], ["O", 0.6615, 0.3415, 0.6037], ["Nd", 0.6121, 0.7008, 0.9408], ["O", 0.6552, 0.0347, 0.714], ["Nd", 0.1363, 0.4447, 0.7506], ["Nd", 0.2793, 0.311, 0.8049], ["O", 0.2531, 0.919, 0.7121], ["O", 0.322, 0.4202, 0.6489], ["O", 0.1214, 0.3263, 0.7089], ["Nd", 0.2373, 0.7265, 0.687], ["O", 0.0022, 0.6585, 0.8246], ["O", 0.6556, 0.2642, 0.9646], ["Nd", 0.5116, 0.5039, 0.8614], ["O", 0.3226, 0.1495, 0.603], ["O", 0.2498, 0.037, 0.9155], ["O", 0.8937, 0.3967, 0.9021], ["O", 0.44, 0.046, 0.8646], ["O", 0.8598, 0.6836, 0.6041], ["O", 0.293, 0.297, 0.8801], ["O", 0.4658, 0.5091, 0.6005], ["O", 0.25, 0.0792, 0.8213], ["O", 0.2133, 0.6438, 0.7767], ["Nd", 0.829, 0.928, 0.8697], ["Nd", 0.7099, 0.2104, 0.8789], ["Nd", 0.3244, 0.9508, 0.6318], ["O", 0.0837, 0.3459, 0.7948], ["O", 0.6166, 0.022, 0.9101], ["Nd", 0.0914, 0.9837, 0.6895], ["O", 0.3798, 0.6368, 0.7], ["Nd", 0.0268, 0.8789, 0.8168], ["O", 0.6406, 0.7435, 0.6586], ["O", 0.8885, 0.309, 0.7398], ["O", 0.0205, 0.8841, 0.8663], ["O", 0.6832, 0.2265, 0.8034], ["Nd", 0.8697, 0.1853, 0.8144], ["Nd", 0.5747, 0.5261, 0.765], ["O", 0.9999, 0.0348, 0.6023], ["Nd", 0.4651, 0.0955, 0.9353], ["Nd", 0.446, 0.6608, 0.632], ["O", 0.3004, 0.18, 0.6864], ["Nd", 0.2503, 0.0759, 0.8715], ["O", 0.0863, 0.8167, 0.6589], ["O", 0.6163, 0.2895, 0.7242], ["O", 0.3457, 0.1818, 0.9621], ["O", 0.4976, 0.4902, 0.9626], ["Nd", 0.8374, 0.0734, 0.9328], ["O", 0.2474, 0.6861, 0.6408], ["O", 0.0568, 0.4785, 0.5991], ["Nd", 0.1148, 0.3723, 0.8794], ["O", 0.3916, 0.8151, 0.8269], ["Nd", 0.1581, 0.6029, 0.9329], ["O", 0.9745, 0.4767, 0.962], ["Nd", 0.446, 0.8392, 0.8715], ["O", 0.7738, 0.5061, 0.7688], ["O", 0.9445, 0.3851, 0.8447], ["O", 0.3322, 0.4076, 0.7625], ["Nd", 0.6152, 0.8409, 0.813], ["O", 0.8923, 0.9825, 0.8237], ["Nd", 0.2034, 0.824, 0.755], ["O", 0.9722, 0.0586, 0.6591], ["O", 0.6525, 0.8183, 0.6033], ["O", 0.083, 0.6157, 0.7253], ["O", 0.5101, 0.1842, 0.6515], ["O", 0.6759, 0.9126, 0.9657], ["Nd", 0.6067, 0.8101, 0.6999], ["O", 0.5972, 0.7491, 0.8575], ["Nd", 0.3471, 0.3408, 0.9276], ["Nd", 0.761, 0.4586, 0.8143], ["O", 0.7427, 0.0117, 0.7791], ["O", 0.6802, 0.0322, 0.8456], ["O", 0.5203, 0.4118, 0.8113], ["O", 0.9156, 0.1476, 0.8878], ["O", 0.8529, 0.1784, 0.6005], ["Nd", 0.3293, 0.4006, 0.6943], ["O", 0.1688, 0.8124, 0.5994], ["O", 0.2939, 0.4677, 0.838], ["O", 0.2078, 0.6368, 0.8827], ["O", 0.174, 0.3987, 0.9239], ["O", 0.884, 0.2652, 0.6565], ["Nd", 0.9633, 0.602, 0.872], ["O", 0.5033, 0.9939, 0.603], ["O", 0.994, 0.0396, 0.962], ["O", 0.1776, 0.8232, 0.9608], ["Nd", 0.6889, 0.1798, 0.6278], ["Nd", 0.7836, 0.458, 0.9346], ["Nd", 0.6533, 0.1368, 0.7548], ["O", 0.037, 0.8777, 0.7701], ["Nd", 0.0258, 0.6314, 0.6249], ["O", 0.4407, 0.9148, 0.6699], ["Nd", 0.4677, 0.1069, 0.6957], ["Nd", 0.8397, 0.4776, 0.7291], ["O", 0.424, 0.9945, 0.7715], ["Nd", 0.0333, 0.8752, 0.934], ["Nd", 0.8393, 0.8844, 0.7571]]}, "definitions": "The barrier for holes is the channel's valence edge less the insulator's, and that for electrons is the insulator's conduction edge less the channel's. By our own rule, the glass's valence edge passes over one filled level for every 20 anions, which in oxides usually puts it 0.2 to 0.7 eV under the highest, and with nitrogen can put it further. Its conduction edge passes over up to as many empty levels that are spread over fewer than ten atoms.", "run_times": ["r²SCAN and HSE06 on the channel's crystal in our DFT code (4 atoms): 11 s on 16 vCPUs (Intel Xeon).", "melt, quench and vibrations of the glass with PET-MAD, 6 runs (95 atoms): 1,860 to 2,078 s each on 4 vCPUs (AMD EPYC).", "r²SCAN relaxation of the glass in our DFT code, 6 runs (95 atoms): 143 to 691 s each on 16 vCPUs (AMD EPYC, Intel Xeon).", "levels of the glass in our DFT code, once with HSE06 and twice with dielectric-dependent PBE0, 6 runs (95 atoms): 255 to 420 s each on 16 vCPUs (AMD EPYC, Intel Xeon).", "melt and quench of the insulator on the channel with PET-MAD, 10 runs (277 atoms): 751 to 1,693 s each on 16 vCPUs (AMD EPYC, Intel Xeon).", "r²SCAN relaxation of the stack in our DFT code, 10 runs (367 atoms): 500 to 1,508 s each on 16 vCPUs (AMD EPYC, Intel Xeon)."]}